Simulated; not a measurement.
{"series": "H₂O splitting across the bonds of amorphous Al₃O₃N", "what_changes": "the bond", "about": "These values are gathered from the members' own records, and the series may have further members that aren't given here. A pair of members is compared in the methods that have both. The methods disagree on it if two put it in opposite orders, each by more than any stated margin, and it's otherwise too close to tell if one is within that margin. Signs are counted likewise. A percentage is null where the mean size is within the margin. Agreement between methods doesn't show that they're right.", "quantities": [{"quantity": "the lowest top over the free gas, in eV", "methods_and_checks": ["Plane-wave PAW DFT in VASP 6.6.1, at Γ, in periodic amorphous cells with no surface, which a learned potential quenched or annealed and DFT relaxed. The learned potential PET-MAD searched the bonds, and r²SCAN+rVV10 repeated a few. The other methods are single points at its structures. A molecule H–Y splits across a bond M–X, to give M–Y and X–H. It reacts, with no second one to help it, and energies have no zero-point term. A top is a path's highest saddle, and its barrier counts from the lowest minimum found before it, inside the film. A lowest value is among the few bonds that DFT repeated, and a typical one is a mean over about three near the potential's median. Energies over the free gas include the strain of making room in a cell of fixed volume, which a surface would spare, and which can outweigh the bonds' own energies in a dense film or for a large molecule. At a metal, Y usually ends among several cations, of which M is only one and needn't be the nearest, so a film's different bonds can give much the same products. In a silicate X may have no second Si, so that the reaction there cuts no bridge between two Si. These reactions missed our thin check against measurements: the lowest energies of reaction were about 1.1 eV (530%) too low, the measured ones lay between our lowest and typical ones, and one of three orders was wrong. In small molecules all four functionals put such tops about 0.2 eV (15%) under CCSD(T)'s, so their agreement doesn't bound the error. A typical value is also unsure by about 0.2 eV (11 to 27%), from the choice of bonds. In films with a metal, a harder search moved values by up to 0.4 eV (about half their size), and a large molecule's typical ones by far more."], "members": [{"member": "Al–N", "note": "Of the 6 bonds studied, the molecule splits at another bond first at 1 and falls apart with no barrier once it's put there at 1. The lowest start with no barrier lies about 1.5 eV over the free gas, in r²SCAN+rVV10.", "r²SCAN+rVV10": 0.28, "r²SCAN": 0.54, "rev-vdW-DF2": 0.45, "PBE0-D3(BJ)": 0.36}, {"member": "Al–O", "note": "Of the 6 bonds studied, the molecule splits at another bond first at 1 and falls apart from a start with the bond already open at 1. The lowest start from which it falls apart lies about 1.7 eV over the free gas, in r²SCAN+rVV10. The path's own end is only 0.02 eV under its top, so the way on to the products' lowest form may pass higher.", "r²SCAN+rVV10": 0.02, "r²SCAN": 0.27, "rev-vdW-DF2": 0.28, "PBE0-D3(BJ)": 0.04}], "agreement": {"margin": 0.1, "all methods": {"on_each_member's_sign": {"agree": 1, "disagree": 0, "too_close_to_tell": 1}, "on_each_pair's_order": {"agree": 1, "disagree": 0}}, "r²SCAN against r²SCAN+rVV10": {"on_each_member's_sign": {"agree": 1, "disagree": 0, "too_close_to_tell": 1}, "on_each_pair's_order": {"agree": 1, "disagree": 0}, "mean_difference": 0.255, "mean_absolute_difference_as_percent_of_the_mean_size": 170.0, "mean_absolute_difference_in_changes_between_members_as_percent_of_their_mean_size": 3.8}, "rev-vdW-DF2 against r²SCAN+rVV10": {"on_each_member's_sign": {"agree": 1, "disagree": 0, "too_close_to_tell": 1}, "on_each_pair's_order": {"agree": 1, "disagree": 0}, "mean_difference": 0.215, "mean_absolute_difference_as_percent_of_the_mean_size": 143.3, "mean_absolute_difference_in_changes_between_members_as_percent_of_their_mean_size": 34.6}, "PBE0-D3(BJ) against r²SCAN+rVV10": {"on_each_member's_sign": {"agree": 1, "disagree": 0, "too_close_to_tell": 1}, "on_each_pair's_order": {"agree": 1, "disagree": 0}, "mean_difference": 0.05, "mean_absolute_difference_as_percent_of_the_mean_size": 33.3, "mean_absolute_difference_in_changes_between_members_as_percent_of_their_mean_size": 23.1}}}, {"quantity": "the barrier at the bond with the lowest top, in eV", "methods_and_checks": ["Plane-wave PAW DFT in VASP 6.6.1, at Γ, in periodic amorphous cells with no surface, which a learned potential quenched or annealed and DFT relaxed. The learned potential PET-MAD searched the bonds, and r²SCAN+rVV10 repeated a few. The other methods are single points at its structures. A molecule H–Y splits across a bond M–X, to give M–Y and X–H. It reacts, with no second one to help it, and energies have no zero-point term. A top is a path's highest saddle, and its barrier counts from the lowest minimum found before it, inside the film. A lowest value is among the few bonds that DFT repeated, and a typical one is a mean over about three near the potential's median. Energies over the free gas include the strain of making room in a cell of fixed volume, which a surface would spare, and which can outweigh the bonds' own energies in a dense film or for a large molecule. At a metal, Y usually ends among several cations, of which M is only one and needn't be the nearest, so a film's different bonds can give much the same products. In a silicate X may have no second Si, so that the reaction there cuts no bridge between two Si. These reactions missed our thin check against measurements: the lowest energies of reaction were about 1.1 eV (530%) too low, the measured ones lay between our lowest and typical ones, and one of three orders was wrong. In small molecules all four functionals put such tops about 0.2 eV (15%) under CCSD(T)'s, so their agreement doesn't bound the error. A typical value is also unsure by about 0.2 eV (11 to 27%), from the choice of bonds. In films with a metal, a harder search moved values by up to 0.4 eV (about half their size), and a large molecule's typical ones by far more."], "members": [{"member": "Al–N", "note": "Of the 6 bonds studied, the molecule splits at another bond first at 1 and falls apart with no barrier once it's put there at 1.", "r²SCAN+rVV10": 0.47, "r²SCAN": 0.47, "rev-vdW-DF2": 0.48, "PBE0-D3(BJ)": 0.5}, {"member": "Al–O", "note": "Of the 6 bonds studied, the molecule splits at another bond first at 1 and falls apart from a start with the bond already open at 1. The path's own end is only 0.02 eV under its top, so the way on to the products' lowest form may pass higher.", "r²SCAN+rVV10": 0.19, "r²SCAN": 0.17, "rev-vdW-DF2": 0.19, "PBE0-D3(BJ)": 0.16}], "agreement": {"margin": 0.1, "all methods": {"on_each_member's_sign": {"agree": 2, "disagree": 0}, "on_each_pair's_order": {"agree": 1, "disagree": 0}}, "r²SCAN against r²SCAN+rVV10": {"on_each_member's_sign": {"agree": 2, "disagree": 0}, "on_each_pair's_order": {"agree": 1, "disagree": 0}, "mean_difference": -0.01, "mean_absolute_difference_as_percent_of_the_mean_size": 3.0, "mean_absolute_difference_in_changes_between_members_as_percent_of_their_mean_size": 7.1}, "rev-vdW-DF2 against r²SCAN+rVV10": {"on_each_member's_sign": {"agree": 2, "disagree": 0}, "on_each_pair's_order": {"agree": 1, "disagree": 0}, "mean_difference": 0.005, "mean_absolute_difference_as_percent_of_the_mean_size": 1.5, "mean_absolute_difference_in_changes_between_members_as_percent_of_their_mean_size": 3.6}, "PBE0-D3(BJ) against r²SCAN+rVV10": {"on_each_member's_sign": {"agree": 2, "disagree": 0}, "on_each_pair's_order": {"agree": 1, "disagree": 0}, "mean_difference": 0.0, "mean_absolute_difference_as_percent_of_the_mean_size": 9.1, "mean_absolute_difference_in_changes_between_members_as_percent_of_their_mean_size": 21.4}}}, {"quantity": "the lowest energy of reaction, in eV", "methods_and_checks": ["Plane-wave PAW DFT in VASP 6.6.1, at Γ, in periodic amorphous cells with no surface, which a learned potential quenched or annealed and DFT relaxed. The learned potential PET-MAD searched the bonds, and r²SCAN+rVV10 repeated a few. The other methods are single points at its structures. A molecule H–Y splits across a bond M–X, to give M–Y and X–H. It reacts, with no second one to help it, and energies have no zero-point term. A top is a path's highest saddle, and its barrier counts from the lowest minimum found before it, inside the film. A lowest value is among the few bonds that DFT repeated, and a typical one is a mean over about three near the potential's median. Energies over the free gas include the strain of making room in a cell of fixed volume, which a surface would spare, and which can outweigh the bonds' own energies in a dense film or for a large molecule. At a metal, Y usually ends among several cations, of which M is only one and needn't be the nearest, so a film's different bonds can give much the same products. In a silicate X may have no second Si, so that the reaction there cuts no bridge between two Si. These reactions missed our thin check against measurements: the lowest energies of reaction were about 1.1 eV (530%) too low, the measured ones lay between our lowest and typical ones, and one of three orders was wrong. In small molecules all four functionals put such tops about 0.2 eV (15%) under CCSD(T)'s, so their agreement doesn't bound the error. A typical value is also unsure by about 0.2 eV (11 to 27%), from the choice of bonds. In films with a metal, a harder search moved values by up to 0.4 eV (about half their size), and a large molecule's typical ones by far more."], "members": [{"member": "Al–N", "note": "M and X stay bonded.", "r²SCAN+rVV10": -1.28, "r²SCAN": -1.02, "rev-vdW-DF2": -0.99, "PBE0-D3(BJ)": -1.19}, {"member": "Al–O", "r²SCAN+rVV10": -1.03, "r²SCAN": -0.79, "rev-vdW-DF2": -0.65, "PBE0-D3(BJ)": -1.05}], "agreement": {"margin": 0.1, "all methods": {"on_each_member's_sign": {"agree": 2, "disagree": 0}, "on_each_pair's_order": {"agree": 1, "disagree": 0}}, "r²SCAN against r²SCAN+rVV10": {"on_each_member's_sign": {"agree": 2, "disagree": 0}, "on_each_pair's_order": {"agree": 1, "disagree": 0}, "mean_difference": 0.25, "mean_absolute_difference_as_percent_of_the_mean_size": 21.6, "mean_absolute_difference_in_changes_between_members_as_percent_of_their_mean_size": 8.0}, "rev-vdW-DF2 against r²SCAN+rVV10": {"on_each_member's_sign": {"agree": 2, "disagree": 0}, "on_each_pair's_order": {"agree": 1, "disagree": 0}, "mean_difference": 0.335, "mean_absolute_difference_as_percent_of_the_mean_size": 29.0, "mean_absolute_difference_in_changes_between_members_as_percent_of_their_mean_size": 36.0}, "PBE0-D3(BJ) against r²SCAN+rVV10": {"on_each_member's_sign": {"agree": 2, "disagree": 0}, "on_each_pair's_order": {"agree": 1, "disagree": 0}, "mean_difference": 0.035, "mean_absolute_difference_as_percent_of_the_mean_size": 4.8, "mean_absolute_difference_in_changes_between_members_as_percent_of_their_mean_size": 44.0}}}, {"quantity": "a typical top over the free gas, in eV", "methods_and_checks": ["Plane-wave PAW DFT in VASP 6.6.1, at Γ, in periodic amorphous cells with no surface, which a learned potential quenched or annealed and DFT relaxed. The learned potential PET-MAD searched the bonds, and r²SCAN+rVV10 repeated a few. The other methods are single points at its structures. A molecule H–Y splits across a bond M–X, to give M–Y and X–H. It reacts, with no second one to help it, and energies have no zero-point term. A top is a path's highest saddle, and its barrier counts from the lowest minimum found before it, inside the film. A lowest value is among the few bonds that DFT repeated, and a typical one is a mean over about three near the potential's median. Energies over the free gas include the strain of making room in a cell of fixed volume, which a surface would spare, and which can outweigh the bonds' own energies in a dense film or for a large molecule. At a metal, Y usually ends among several cations, of which M is only one and needn't be the nearest, so a film's different bonds can give much the same products. In a silicate X may have no second Si, so that the reaction there cuts no bridge between two Si. These reactions missed our thin check against measurements: the lowest energies of reaction were about 1.1 eV (530%) too low, the measured ones lay between our lowest and typical ones, and one of three orders was wrong. In small molecules all four functionals put such tops about 0.2 eV (15%) under CCSD(T)'s, so their agreement doesn't bound the error. A typical value is also unsure by about 0.2 eV (11 to 27%), from the choice of bonds. In films with a metal, a harder search moved values by up to 0.4 eV (about half their size), and a large molecule's typical ones by far more."], "members": [{"member": "Al–N", "note": "It's over 2 bonds. The potential found a path of this reaction's own at only 10 of 24 random bonds. Of the 3 typical bonds studied, the molecule falls apart with no barrier once it's put there at 1. M and X stay bonded at 2 of them. A doubt at one of them: The path's own end is only 0.05 eV under its top, so the way on to the products' lowest form may pass higher.", "r²SCAN+rVV10": 1.66, "r²SCAN": 1.91, "rev-vdW-DF2": 1.9, "PBE0-D3(BJ)": 1.66}, {"member": "Al–O", "note": "It's over 2 bonds. The potential found a path of this reaction's own at only 13 of 24 random bonds. Of the 3 typical bonds studied, the molecule falls apart from a start with the bond already open at 1. M and X stay bonded at 2 of them. A doubt at one of them: With the gas taken from the path's start, the film relaxes to a form 0.52 eV over its first, so energies over the bare film may be too high by as much, and the barrier off by as much.", "r²SCAN+rVV10": 1.57, "r²SCAN": 1.82, "rev-vdW-DF2": 1.73, "PBE0-D3(BJ)": 1.57}], "agreement": {"margin": 0.1, "all methods": {"on_each_member's_sign": {"agree": 2, "disagree": 0}, "on_each_pair's_order": {"agree": 0, "disagree": 0, "too_close_to_tell": 1}}, "r²SCAN against r²SCAN+rVV10": {"on_each_member's_sign": {"agree": 2, "disagree": 0}, "on_each_pair's_order": {"agree": 0, "disagree": 0, "too_close_to_tell": 1}, "mean_difference": 0.25, "mean_absolute_difference_as_percent_of_the_mean_size": 15.5, "mean_absolute_difference_in_changes_between_members_as_percent_of_their_mean_size": null}, "rev-vdW-DF2 against r²SCAN+rVV10": {"on_each_member's_sign": {"agree": 2, "disagree": 0}, "on_each_pair's_order": {"agree": 0, "disagree": 0, "too_close_to_tell": 1}, "mean_difference": 0.2, "mean_absolute_difference_as_percent_of_the_mean_size": 12.4, "mean_absolute_difference_in_changes_between_members_as_percent_of_their_mean_size": null}, "PBE0-D3(BJ) against r²SCAN+rVV10": {"on_each_member's_sign": {"agree": 2, "disagree": 0}, "on_each_pair's_order": {"agree": 0, "disagree": 0, "too_close_to_tell": 1}, "mean_difference": 0.0, "mean_absolute_difference_as_percent_of_the_mean_size": 0.0, "mean_absolute_difference_in_changes_between_members_as_percent_of_their_mean_size": null}}}, {"quantity": "a typical energy of reaction, in eV", "methods_and_checks": ["Plane-wave PAW DFT in VASP 6.6.1, at Γ, in periodic amorphous cells with no surface, which a learned potential quenched or annealed and DFT relaxed. The learned potential PET-MAD searched the bonds, and r²SCAN+rVV10 repeated a few. The other methods are single points at its structures. A molecule H–Y splits across a bond M–X, to give M–Y and X–H. It reacts, with no second one to help it, and energies have no zero-point term. A top is a path's highest saddle, and its barrier counts from the lowest minimum found before it, inside the film. A lowest value is among the few bonds that DFT repeated, and a typical one is a mean over about three near the potential's median. Energies over the free gas include the strain of making room in a cell of fixed volume, which a surface would spare, and which can outweigh the bonds' own energies in a dense film or for a large molecule. At a metal, Y usually ends among several cations, of which M is only one and needn't be the nearest, so a film's different bonds can give much the same products. In a silicate X may have no second Si, so that the reaction there cuts no bridge between two Si. These reactions missed our thin check against measurements: the lowest energies of reaction were about 1.1 eV (530%) too low, the measured ones lay between our lowest and typical ones, and one of three orders was wrong. In small molecules all four functionals put such tops about 0.2 eV (15%) under CCSD(T)'s, so their agreement doesn't bound the error. A typical value is also unsure by about 0.2 eV (11 to 27%), from the choice of bonds. In films with a metal, a harder search moved values by up to 0.4 eV (about half their size), and a large molecule's typical ones by far more."], "members": [{"member": "Al–N", "note": "It's over 3 bonds. The potential found a path of this reaction's own at only 10 of 24 random bonds. M and X stay bonded at 3 of them.", "r²SCAN+rVV10": 0.36, "r²SCAN": 0.61, "rev-vdW-DF2": 0.57, "PBE0-D3(BJ)": 0.38}, {"member": "Al–O", "note": "It's over 3 bonds. The potential found a path of this reaction's own at only 13 of 24 random bonds. M and X stay bonded at 2 of them. A doubt at one of them: With the gas taken from the path's start, the film relaxes to a form 0.52 eV over its first, so energies over the bare film may be too high by as much, and the barrier off by as much.", "r²SCAN+rVV10": 0.78, "r²SCAN": 1.03, "rev-vdW-DF2": 1.05, "PBE0-D3(BJ)": 0.77}], "agreement": {"margin": 0.1, "all methods": {"on_each_member's_sign": {"agree": 2, "disagree": 0}, "on_each_pair's_order": {"agree": 1, "disagree": 0}}, "r²SCAN against r²SCAN+rVV10": {"on_each_member's_sign": {"agree": 2, "disagree": 0}, "on_each_pair's_order": {"agree": 1, "disagree": 0}, "mean_difference": 0.25, "mean_absolute_difference_as_percent_of_the_mean_size": 43.9, "mean_absolute_difference_in_changes_between_members_as_percent_of_their_mean_size": 0.0}, "rev-vdW-DF2 against r²SCAN+rVV10": {"on_each_member's_sign": {"agree": 2, "disagree": 0}, "on_each_pair's_order": {"agree": 1, "disagree": 0}, "mean_difference": 0.24, "mean_absolute_difference_as_percent_of_the_mean_size": 42.1, "mean_absolute_difference_in_changes_between_members_as_percent_of_their_mean_size": 14.3}, "PBE0-D3(BJ) against r²SCAN+rVV10": {"on_each_member's_sign": {"agree": 2, "disagree": 0}, "on_each_pair's_order": {"agree": 1, "disagree": 0}, "mean_difference": 0.005, "mean_absolute_difference_as_percent_of_the_mean_size": 2.6, "mean_absolute_difference_in_changes_between_members_as_percent_of_their_mean_size": 7.1}}}]}